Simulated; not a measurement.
{"formula": "RbAgBrCl", "space_group": "Cmcm", "property": "refractive index and optical absorption", "method": {"name": "r²SCAN+rVV10 by independent particles, moved to HSE06's gap, without excitons, local fields, phonons or spin–orbit coupling", "program": "dft", "known_error": "In our tests on 54 crystals with direct gaps over 1.2 eV, it missed the refractive index measured below the gap by 3% on average, while Abbe numbers were about a quarter too high, and absorption near the edge was often only half the measured."}, "notes": ["The onsets share the error of HSE06's gap. In our tests on 80 compounds of Cu or Ag, HSE06 missed the measured gap by 0.35 eV on average, and was usually too narrow.", "The remaining notes are on the crystal's structure and ground state.", "r²SCAN+rVV10 puts Cu's and Ag's filled d levels too high, so such a compound's gap is typically 1 to 2 eV too narrow, and can close."], "values": {"refractive_index_at_long_wavelengths": 1.84, "electronic_permittivity": 3.38, "refractive_index_at_589_nm": 1.88, "refractive_index_at_589_nm_by_polarisation": {"along a": 1.83, "along b": 1.88, "along c": 1.93}, "birefringence_at_long_wavelengths": 0.09, "birefringence_at_589_nm": 0.106, "abbe_number": 28, "onset_of_direct_absorption_at_1_per_μm_eV": 3.99, "onset_above_band_gap_eV": 0.83, "onset_of_direct_absorption_at_10_per_μm_eV": 4.62, "direct_absorption_at_589_nm_per_μm": 0, "efficiency_of_an_ideal_solar_cell_0.5_μm_thick_by_direct_absorption_percent": 0.1}, "structure": {"cell": {"a": 4.093, "b": 19.801, "c": 5.611}, "sites": [["Rb", "4c", 0, 0.0716, 0.25], ["Ag", "4c", 0, 0.3059, 0.25], ["Br", "4c", 0, 0.7089, 0.25], ["Cl", "4c", 0, 0.4357, 0.25]], "relaxed_in": "r²SCAN+rVV10", "starting_structure": "a calculated one, made by putting other elements into a structure from the Materials Project or the Crystallography Open Database and relaxing it with the learned potential PET-OMat"}, "ground_state": {"method": "r²SCAN+rVV10", "program": "dft", "energy_above_hull_meV_per_atom": 23, "magnetic_order": "none"}, "notes_on_the_results": {"notes": ["Every transition is moved up by 0.83 eV, which makes the least direct gap 3.85 eV, as in HSE06. The band gap in HSE06 is 3.16 eV, and without phonons nothing is absorbed between the two.", "The transition across r²SCAN+rVV10's least direct gap, at Γ, is allowed: its Kane energy 2|p|²/m is 1.10 eV, as a mean over polarisations (3.3 along a, 0.00 along b and 0.00 along c).", "Some polarisation reaches 1 per μm at 3.87 eV, and at 4.40 eV all of them do, a spread of 0.52 eV. By axis, it is first reached at 3.87 eV along a, 4.31 eV along b and 4.40 eV along c.", "Up to 11 eV, the mean ε₂, smoothed by 0.1 eV, has peaks of 3.6 at 7.4 eV, 3.9 at 8.5 eV and 3.8 at 10.1 eV.", "Sunlight (AM1.5G) offers 1.2 mA/cm² above the band gap of 3.16 eV, of which a film 500 nm thick on a mirror, with no reflection at its front, absorbs 0.0 by direct transitions. With only the radiative loss of a perfect absorber with that gap, a film's efficiency would be 0.1%. With so indirect a gap a real film also absorbs with a phonon's help, as silicon does, and could be far more efficient."]}, "run_times": {"this_property": ["HSE06 single point with band energies (8 atoms, 48 k-points, bands at 1 k-point): 10 s on 16 vCPUs (AMD EPYC).", "r²SCAN+rVV10 single point with independent-particle optics (8 atoms, 80 k-points, 40-point k-mesh for the optics, 83 bands, k·p interpolation between the k-points): 58 s on 4 vCPUs (Intel Xeon).", "r²SCAN+rVV10 single point with independent-particle optics (8 atoms, 80 k-points, 1 k-point for the optics, 18 empty bands): 32 s on 4 vCPUs (Intel Xeon).", "Together these used 8.7 vCPU-minutes."]}}